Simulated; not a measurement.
{"formula": "C12H16Br2CuN8", "space_group": "C2/c", "property": "electric field gradients and quadrupole couplings", "method": {"name": "r²SCAN+rVV10", "program": "dft", "known_error": "In our tests on 74 crystals, none a known magnet or with a U, 83 quadrupole couplings lay typically 10% from the measured ones, but small ones can be far off, and in four salts with nearly degenerate d orbitals Fe's Mössbauer splittings were mostly 1.6 to 3 times too large."}, "notes": ["The gradients are for atoms at rest. Vzz is the tensor's principal value of largest size. A coupling is the size of eQVzz/h, for the isotope's tabulated quadrupole moment Q (Stone, IAEA, INDC(NDS)-0833, 2021). A site's number counts its element's sites in the structure's order.", "The gradients are those of the magnetic state, whose order, uneven filling of the orbitals or slight distortion can give a site a gradient or an asymmetry that the structure's symmetry forbids. Where it makes a site's atoms differ, the largest is given. An NQR line leaves out the hyperfine field of that order, which would split it.", "Our tests had no ²H, and no ¹⁴N in a molecule. Where water or a CH₃, NH₃ or NH₄ group turns, a measured coupling is an average, and can be far smaller.", "The remaining notes are on the crystal's structure and ground state.", "Without a U, the gap in r²SCAN+rVV10 of a compound with moments on an open d shell can be several times too narrow.", "r²SCAN+rVV10 can choose the wrong magnetic order, or give one to a crystal that really has none."], "caution": "The crystal's structure or ground state is in some doubt; see the notes after the results.", "values": {"sites": {"Cu": {"Vzz_1e21_V_per_m2": -3.81, "asymmetry": 0.13, "Vzz_axis": "at 89° to its shortest bond (to N)", "isotope": "63Cu", "quadrupole_coupling_size_MHz": 20.3, "highest_NQR_line_MHz": 10.2}, "C1": {"Vzz_1e21_V_per_m2": -2.3, "asymmetry": 0.55}, "C2": {"Vzz_1e21_V_per_m2": -2.25, "asymmetry": 0.05}, "C3": {"Vzz_1e21_V_per_m2": -1.95, "asymmetry": 0.1}, "C4": {"Vzz_1e21_V_per_m2": -2.18, "asymmetry": 0.12}, "C5": {"Vzz_1e21_V_per_m2": -2.22, "asymmetry": 0.04}, "C6": {"Vzz_1e21_V_per_m2": -2.42, "asymmetry": 0.46}, "N1": {"Vzz_1e21_V_per_m2": -3.89, "asymmetry": 0.38, "isotope": "14N", "quadrupole_coupling_size_MHz": 1.92, "highest_NQR_line_MHz": 1.62}, "N2": {"Vzz_1e21_V_per_m2": -4.21, "asymmetry": 0.61, "isotope": "14N", "quadrupole_coupling_size_MHz": 2.08, "highest_NQR_line_MHz": 1.88}, "N3": {"Vzz_1e21_V_per_m2": -3.76, "asymmetry": 0.49, "isotope": "14N", "quadrupole_coupling_size_MHz": 1.86, "highest_NQR_line_MHz": 1.62}, "N4": {"Vzz_1e21_V_per_m2": -4.32, "asymmetry": 0.59, "isotope": "14N", "quadrupole_coupling_size_MHz": 2.13, "highest_NQR_line_MHz": 1.91}, "H1": {"Vzz_1e21_V_per_m2": 2.93, "asymmetry": 0.08, "isotope": "2H", "quadrupole_coupling_size_MHz": 0.203, "highest_NQR_line_MHz": 0.156}, "H2": {"Vzz_1e21_V_per_m2": 3.17, "asymmetry": 0.13, "isotope": "2H", "quadrupole_coupling_size_MHz": 0.219, "highest_NQR_line_MHz": 0.171}, "H3": {"Vzz_1e21_V_per_m2": 2.97, "asymmetry": 0.1, "isotope": "2H", "quadrupole_coupling_size_MHz": 0.205, "highest_NQR_line_MHz": 0.159}, "H4": {"Vzz_1e21_V_per_m2": 2.78, "asymmetry": 0.09, "isotope": "2H", "quadrupole_coupling_size_MHz": 0.192, "highest_NQR_line_MHz": 0.148}, "H5": {"Vzz_1e21_V_per_m2": 2.93, "asymmetry": 0.14, "isotope": "2H", "quadrupole_coupling_size_MHz": 0.203, "highest_NQR_line_MHz": 0.159}, "H6": {"Vzz_1e21_V_per_m2": 2.87, "asymmetry": 0.08, "isotope": "2H", "quadrupole_coupling_size_MHz": 0.198, "highest_NQR_line_MHz": 0.153}, "H7": {"Vzz_1e21_V_per_m2": 2.87, "asymmetry": 0.08, "isotope": "2H", "quadrupole_coupling_size_MHz": 0.198, "highest_NQR_line_MHz": 0.153}, "H8": {"Vzz_1e21_V_per_m2": 2.84, "asymmetry": 0.1, "isotope": "2H", "quadrupole_coupling_size_MHz": 0.196, "highest_NQR_line_MHz": 0.152}, "Br": {"Vzz_1e21_V_per_m2": 4.47, "asymmetry": 0.77, "isotope": "79Br", "quadrupole_coupling_size_MHz": 33.4, "highest_NQR_line_MHz": 18.3}}}, "structure": {"cell": {"a": 14.462, "b": 8.921, "c": 14.005, "beta": 116.55}, "sites": [["Cu", "4c", 0.25, 0.25, 0], ["C", "8f", 0.0316, 0.0188, 0.6366], ["C", "8f", 0.0254, 0.1478, 0.8946], ["C", "8f", 0.1342, 0.0364, 0.4368], ["C", "8f", 0.1677, 0.3291, 0.1542], ["C", "8f", 0.1951, 0.3097, 0.7706], ["C", "8f", 0.2276, 0.2804, 0.6947], ["N", "8f", 0.0388, 0.0955, 0.3907], ["N", "8f", 0.1286, 0.1115, 0.9401], ["N", "8f", 0.1855, 0.3068, 0.256], ["N", "8f", 0.2389, 0.2591, 0.1358], ["H", "8f", 0.0009, 0.2628, 0.8881], ["H", "8f", 0.026, 0.2084, 0.3836], ["H", "8f", 0.1138, -0.0007, 0.675], ["H", "8f", 0.1047, 0.3953, 0.0973], ["H", "8f", 0.1454, 0.3546, 0.2931], ["H", "8f", 0.1297, 0.3737, 0.7652], ["H", "8f", 0.2048, 0.1005, 0.4681], ["H", "8f", 0.196, 0.313, 0.6119], ["Br", "8f", 0.0927, 0.4581, 0.414]], "relaxed_in": "r²SCAN+rVV10", "starting_structure": "a measured one from the Crystallography Open Database"}, "ground_state": {"method": "r²SCAN+rVV10", "program": "dft", "energy_above_hull_meV_per_atom": 178, "magnetic_order": "ferromagnetic", "kind_of_order_is_decided_in_this_method": false}, "notes_on_the_results": {"notes": ["Among the atoms of Cu, Vzz lies along 2 different directions.", "By Löwdin's projections, Cu's d orbitals hold 9.33 electrons, and dxy + dx²−y² − (dxz + dyz)/2 − dz² is −0.57, with z along the axis of Vzz. These counts move charge from anions to cations, so they compare only between sites with like neighbours, and to about 0.03 electron. A positive imbalance makes Vzz more positive, but uneven p orbitals, which aren't counted, often outweigh it.", "The remaining notes are on the crystal's structure and ground state.", "Its volume ends 5% smaller than in the measured structure from which it began. The calculation leaves out thermal and zero-point expansion.", "The magnetic order is undecided, since the lowest states are too close to rank with confidence. The spins lie 7.5 Å or more apart and hardly couple, so they would be paramagnetic at all but the lowest temperatures."]}, "run_times": {"this_property": ["r²SCAN+rVV10 single point with electric field gradients (78 atoms, 63 k-points, spin-polarised): 1.9 min on 16 vCPUs (Intel Xeon).", "r²SCAN+rVV10 single point (78 atoms, 63 k-points, spin-polarised): 62 s on 16 vCPUs (AMD EPYC).", "Together these used 48 vCPU-minutes."]}}